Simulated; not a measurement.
{"formula": "Ag3SbSe2S2", "space_group": "C2", "property": "point defect", "of": {"defect": "V on Sb's site"}, "method": {"name": "HSE06 supercell at one k-point, with the atoms held where r²SCAN+rVV10 left them after a search in PBEsol, and corrected for its size", "program": "VASP 6.6.1, with our DFT code for the band gap and the permittivities, and pydefect 0.10.1 for the correction", "known_error": "Twelve levels of V to Ni in five semiconductors, none an oxide or halide, lay 0.2 eV too near the valence band on average and up to 0.75."}, "notes": ["Charges from +2 to −2 were calculated, in a supercell of 48 atoms whose images lie 10.7 Å apart. There, at one mean-value k-point, away from Γ, VASP relaxed 24 defect structures with PBEsol, and then, with r²SCAN+rVV10, the best at each charge that the defect held. A relaxation stops, often at its first step in the second functional, once it is predicted to gain under 4 meV more in the first or 8 meV in the second, and that gain is counted. One that runs out of steps may have up to 50 meV left. The size correction (after Kumagai and Oba) uses a static permittivity of 10.7 to 14.6 by axis.", "Where V has a partly filled d or f shell, its levels are less sure, since its structures and spins come from semilocal functionals, and a hybrid too can misplace such a shell.", "An electron that might trap itself beside it wasn't sought. Only the nearest neighbours are listed, so longer bonds may be left out.", "The remaining notes are on the crystal's structure and ground state.", "r²SCAN+rVV10 puts Cu's and Ag's filled d levels too high, so such a compound's gap is typically 0.6 to 1.1 eV too narrow, and can close."], "caution": "The crystal's structure or ground state is in some doubt; see the notes after the results.", "structure": {"cell": {"a": 12.639, "b": 5.698, "c": 6.149, "beta": 118.61}, "sites": [["Ag", "2a", 0, 0, 0], ["Ag", "4c", 0.2191, 0.3434, 0.2694], ["Sb", "2b", 0, 0.4438, 0.5], ["Se", "4c", 0.1435, 0.169, 0.8354], ["S", "4c", 0.1099, 0.6717, 0.3511]], "relaxed_in": "r²SCAN+rVV10", "starting_structure": "a calculated one from the Open Quantum Materials Database"}, "values": {"host_band_gap_eV": 1.08, "stable_charges": [0], "transition_levels": []}, "ground_state": {"method": "r²SCAN+rVV10", "program": "our DFT code", "energy_above_hull_meV_per_atom": 42, "magnetic_order": "none"}, "notes_on_the_results": {"notes": ["VASP then ran HSE06 on two of the defect's structures and on the perfect cell, with the atoms held. Those are the states that were stable in r²SCAN or might become so, with any other spin that lay lowest in PBEsol but that neither of the two could hold, and the hybrid hasn't tested any other charge. The valence-band top is the perfect cell's highest level, moved by r²SCAN's step from its k-point to the true top, and the gap of 1.1 eV is HSE06's by our DFT code. These values leave out spin–orbit coupling, which hardly changes the ground state's gap.", "The defect is neutral at every Fermi level, with no level found in the gap. No positive state was found to be stable in the gap (though the crossing (+1/0) lies only 0.05 eV inside the valence band). No negative state was found to be stable in the gap.", "Counting from the valence-band top, the study from r²SCAN+rVV10's energies, in the same gap, has no level in the gap.", "At a charge of 0, it has 2 S at 2.18 Å and 2 Se at 2.33 Å, where Sb had 2 S at 2.38 Å and 2 Se at 2.53 Å.", "The remaining notes are on the crystal's structure and ground state.", "The crystal's relaxation moved far from the starting structure."]}, "run_times": {"this_property": ["Our DFT code, r²SCAN single point, 2 runs (8 atoms): 22 s (200 k-points) and 46 s (48 k-points) on 4 vCPUs.", "Our DFT code, r²SCAN single point with band energies (8 atoms, 120 k-points, bands at 172 k-points): 19 s on 16 vCPUs (AMD EPYC).", "Our DFT code, r²SCAN single point with band energies (8 atoms, 120 k-points, bands at 5 k-points): 25 s on 4 vCPUs (AMD EPYC).", "Our DFT code, HSE06 single point with band energies (8 atoms, 75 k-points, bands at 2 k-points): 96 s on 16 vCPUs (AMD EPYC).", "Our DFT code, r²SCAN single point with band energies (8 atoms, 5×5×5 k-mesh, bands at 4 k-points): 16 s on 4 vCPUs (AMD EPYC).", "Our DFT code, r²SCAN DFPT Γ-point phonons, permittivity and Born charges with their ground state (8 atoms, 200 k-points, further k-points of its own for the field's response): 2.3 min on 16 vCPUs (AMD EPYC).", "pydefect, finite-size charge corrections, 25 runs: 2 to 4 s each on 4 vCPUs (AMD EPYC), summing to 66 s.", "Its runs, timed or not, include those on the perfect crystal, and the semilocal search for the defect's structures."]}}